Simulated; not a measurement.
{"formula": "Hg2MnCl6", "space_group": "C2/m", "property": "refractive index and optical absorption", "method": {"name": "r²SCAN+U+rVV10 by independent particles, moved to HSE06's gap, without excitons, local fields, phonons or spin–orbit coupling", "program": "dft", "known_error": "We have no test on magnets, and in our tests on 54 other crystals with direct gaps over 1.2 eV, it missed the refractive index measured below the gap by 3% on average."}, "notes": ["In a magnet one shift for all transitions is crude, and those within an ion's own shell, which colour many such crystals, are missing. Local fields would lower the index and the absorption most for light polarised perpendicular to its layers. In our tests on four layered semiconductors, that index less the one within the layers was 0.2 to 0.6 too high, so a large birefringence may be half the real one, and a small one many times too small or of the wrong sign. If p, d or f levels of Hg form a band edge, spin–orbit coupling mixes them, which can brighten a weak or forbidden transition, though not one that parity forbids.", "The onsets share the error of HSE06's gap. We have no test on such magnets, and in our tests on 44 magnetic insulators of 3d metals HSE06 missed the measured gap by 0.7 eV on average.", "The remaining notes are on the crystal's structure and ground state.", "In our tests on five chlorides and bromides, the gap in r²SCAN with a U was up to 1.5 eV too narrow.", "r²SCAN+U+rVV10 can choose the wrong magnetic order, or give one to a crystal that really has none."], "caution": "The crystal's structure or ground state is in some doubt; see the notes after the results.", "values": {"refractive_index_at_long_wavelengths": 1.97, "electronic_permittivity": 3.87, "refractive_index_at_589_nm": 2.02, "refractive_index_at_589_nm_by_polarisation": {"at 38° from c": 1.98, "along b": 2.04, "at 49° from a": 2.05}, "birefringence_at_long_wavelengths": 0.067, "birefringence_at_589_nm": 0.072, "abbe_number": 24, "onset_of_direct_absorption_at_1_per_μm_eV": 3.97, "onset_above_band_gap_eV": 0.87, "onset_of_direct_absorption_at_10_per_μm_eV": 4.53, "direct_absorption_at_589_nm_per_μm": 0, "efficiency_of_an_ideal_solar_cell_0.5_μm_thick_by_direct_absorption_percent": 0.2}, "structure": {"cell": {"a": 13.329, "b": 3.806, "c": 8.903, "beta": 101.25}, "sites": [["Hg", "4i", 0.3292, 0, 0.6755], ["Mn", "2a", 0, 0, 0], ["Cl", "4i", 0.0271, 0, 0.2918], ["Cl", "4i", 0.3112, 0, 0.3635], ["Cl", "4i", 0.3689, 0, 0.9846]], "relaxed_in": "r²SCAN+U+rVV10 (U = 1.7 eV on Mn)", "starting_structure": "a calculated one from the Alexandria database"}, "ground_state": {"method": "r²SCAN+U+rVV10", "program": "dft", "energy_above_hull_meV_per_atom": 26, "magnetic_order": "antiferromagnetic", "kind_of_order_is_decided_in_this_method": false}, "notes_on_the_results": {"notes": ["Every transition is moved up by 0.83 eV, which makes the least direct gap 3.10 eV, as in HSE06. That is also its band gap.", "The transition across r²SCAN+U+rVV10's least direct gap is forbidden or nearly so: its Kane energy 2|p|²/m is under 0.01 eV. The first transition at that point whose mean Kane energy is 1 eV or more lies 0.93 eV higher.", "Direct absorption that is under 1 per μm, but can still matter in a thick piece, begins at the least direct gap of 3.10 eV.", "The polarisations' onsets lie close together: their spread, from where one reaches 1 per μm to where all do, is 0.05 eV.", "Up to 10 eV, the mean ε₂, smoothed by 0.1 eV, has peaks of 4.6 at 6.3 eV and 4.4 at 8.3 eV.", "Sunlight (AM1.5G) offers 1.4 mA/cm² above the band gap of 3.10 eV, of which a film 500 nm thick on a mirror, with no reflection at its front, absorbs 0.1. With only the radiative loss of a perfect absorber with that gap, a film's efficiency would be 0.2%.", "The remaining notes are on the crystal's structure and ground state.", "The magnetic order is undecided, since the lowest states are too close to rank with confidence.", "The gap depends on the order: in r²SCAN+U+rVV10 and on the same k-points, another state, with a net moment of 5.0 μB per formula unit, has a gap that is 0.08 eV narrower."]}, "run_times": {"this_property": ["HSE06 single point with band energies (18 atoms, 24 k-points, bands at 4 k-points, spin-polarised): 31 s on 16 vCPUs (AMD EPYC).", "r²SCAN+U+rVV10 single point with independent-particle optics (18 atoms, 120 k-points, 188 bands, k·p interpolation between the k-points, spin-polarised): 1.8 min on 16 vCPUs (Intel Xeon).", "r²SCAN+U+rVV10 single point with independent-particle optics (18 atoms, 120 k-points, 1 k-point for the optics, 42 empty bands, spin-polarised): 47 s on 16 vCPUs (Intel Xeon).", "Together these used 50 vCPU-minutes."]}}